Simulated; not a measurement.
{"formula": "Na2LaNpO6", "space_group": "P2_1/c", "property": "relaxed structure and formation energy", "method": {"name": "r²SCAN", "program": "dft", "known_error": "On compounds of Pa to Cm in our tests, with or without rVV10, it missed over 50 measured formation enthalpies by 0.07 to 0.08 eV per atom and 147 volumes by 2.2% on average."}, "notes": ["A learned potential took the relaxation's first steps, and DFT finished it. No distortion of lower symmetry was looked for, except any that an order of spins or orbitals brings, so the crystal may be unstable against one.", "The values with spin–orbit coupling rest on a further run, with no atom moved. All the others leave it out. With Pa to Cm we haven't tested the coupling's effect on the formation energy against measurement, and it can differ much between functionals and between programs.", "The hull is built from a list of measured and predicted phases of these elements, in the same method. Most of those were relaxed by a learned potential and then loosely by DFT, which in a few left the potential's cell as it was.", "In our tests the cohesive energies of Th to Cm missed by up to 1 eV per atom.", "A label such as O1 counts that element's sites, in the structure's order.", "The formation energy is relative to bcc Na, double hcp La, α-Np and O₂ molecules.", "Our list of phases has no other structure of this formula, so none was compared.", "Neptunium has no stable isotope, so this crystal is radioactive.", "Where empty 5f levels set the gap, that in r²SCAN can be far narrower than a hybrid functional's, and we haven't tested it against measurement.", "With spin–orbit coupling a gap in r²SCAN is usually too narrow, so it needn't be nearer the real one than the gap without."], "values": {"formation_energy_eV_per_atom": -2.77, "energy_above_hull_meV_per_atom": 53, "cohesive_energy_eV_per_atom": 5.52, "band_gap_eV": 1.41, "gap_is_direct": true, "least_direct_gap_eV": 1.41, "density_g_per_cm3": 5.91, "volume_Å3_per_atom": 14.56, "magnetic_order": "none", "formation_energy_with_spin_orbit_eV_per_atom": -2.812, "band_gap_with_spin_orbit_eV": 1.01, "least_direct_gap_with_spin_orbit_eV": 1.05, "dimensions_of_bonding": 3, "is_polar": false, "nearest_neighbours_Å": {"Np–O": 2.0, "La–O": 2.37, "Na–O": 2.37}, "neighbours": {"Na": "8 O (4 at 2.37 to 2.49 and 4 at 2.80 to 3.12 Å) [1 more O at 3.56 Å]", "La": "6 O (2 at 2.37, 2 at 2.41 and 2 at 2.44 Å) [LaO₆ octahedron, angles 84 to 96°]", "Np": "6 O (2 at 2.00, 2 at 2.02 and 2 at 2.03 Å) [NpO₆ octahedron]", "O1": "1 Np at 2.00 Å, 3 Na (1 at 2.37, 1 at 2.82 and 1 at 2.98 Å) and 1 La at 2.37 Å", "O2": "1 Np at 2.02 Å, 3 Na (1 at 2.40, 1 at 2.80 and 1 at 3.12 Å) and 1 La at 2.44 Å", "O3": "1 Np at 2.03 Å, 2 Na at 2.37 and 2.49 Å and 1 La at 2.41 Å"}, "shortest_distances_of_other_pairs_Å": {"Na–La": 3.42, "Na–Np": 3.51}, "lowest_mixture_of_other_formulas": [{"formula": "Na2NpO4", "space_group": "Pbam", "share_of_atoms": 0.506, "formation_energy_eV_per_atom": -2.678, "structure_is_by_analogy": true}, {"formula": "La6NpO12", "space_group": "R-3", "share_of_atoms": 0.317, "formation_energy_eV_per_atom": -3.68, "structure_is_by_analogy": true}, {"formula": "Na5NpO6", "space_group": "C2/m", "share_of_atoms": 0.133, "formation_energy_eV_per_atom": -2.271, "structure_is_from": "the Materials Project"}, {"formula": "O2", "space_group": "C2/m", "share_of_atoms": 0.044, "formation_energy_eV_per_atom": -0.028, "structure_is_from": "the Materials Project"}], "energy_above_that_mixture_meV_per_atom": 53}, "structure": {"cell": {"a": 5.788, "b": 6.012, "c": 10.167, "beta": 124.61}, "sites": [["Na", "4e", 0.2359, 0.0416, 0.7411], ["La", "2a", 0, 0, 0], ["Np", "2d", 0.5, 0, 0.5], ["O", "4e", 0.1615, 0.1682, 0.4518], ["O", "4e", 0.2674, 0.7195, 0.4289], ["O", "4e", 0.3853, 0.0621, 0.2744]], "relaxed_in": "r²SCAN", "before_relaxation": {"source": "a calculated one from the Alexandria database", "space_group": "P2_1/c", "cell": {"a": 5.863, "b": 6.056, "c": 10.284, "beta": 124.74}, "sites": [["Na", "4e", 0.2385, 0.0379, 0.7433], ["La", "2a", 0, 0, 0], ["Np", "2d", 0.5, 0, 0.5], ["O", "4e", 0.1646, 0.1726, 0.452], ["O", "4e", 0.2691, 0.7199, 0.4347], ["O", "4e", 0.3788, 0.0542, 0.2732]]}}, "notes_on_the_results": {"notes": ["Through its 8 O, Na shares faces with 1 La and 1 Np, edges with 4 Na, 2 La and 2 Np, and corners with 6 Na, 1 La and 1 Np. Through its 6 O, La shares faces with 2 Na, edges with 4 Na, and corners with 2 Na and 6 Np. Through its 6 O, Np shares faces with 2 Na, edges with 4 Na, and corners with 2 Na and 6 La.", "No moments survive from a start with parallel spins.", "The band gap is direct, at Γ. The conduction bands are as low at the zone-boundary point k = (0.5, 0, 0), to within 0.01 eV. Here k is in the reciprocal axes of the conventional cell."]}, "run_times": {"relaxation_and_ground_state": ["The learned potential PET-OMat, first guess at the structure, which DFT may not use (20 atoms): 9 s on 4 vCPUs (Intel Xeon).", "r²SCAN single point, 2 runs (20 atoms): 18 s (24 k-points) and 64 s (36 k-points, spin-polarised) on 4 vCPUs (Intel Xeon).", "r²SCAN single point, 2 runs (20 atoms): 10 s (140 k-points) and 62 s (36 k-points, spin-polarised) on 16 vCPUs (AMD EPYC).", "r²SCAN relaxation (20 atoms, 36 k-points, 7 steps): 20 s on 16 vCPUs (AMD EPYC).", "r²SCAN single point with band energies, 2 runs (20 atoms, 36 k-points): 8 s (bands at 30 k-points) and 10 s (bands at 97 k-points) on 16 vCPUs.", "r²SCAN+SOC single point with band energies, 2 runs (20 atoms, 24 k-points): 44 s (bands at 13 k-points) and 13 min (with a search for the band edges over many further k-points) on 16 vCPUs.", "Together these used 4.3 vCPU-hours."]}}